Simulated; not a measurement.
{"formula": "SnO2", "space_group": "P4_2/mnm", "property": "the elastic constants, and the bulk, shear and Young's moduli, in a hybrid", "method": {"name": "small strains in a hybrid, starting from the crystal as relaxed in HSEsol", "program": "dft", "run_in": "HSEsol", "as_run": ["The DFT code strained the relaxed crystal in HSEsol. Its stresses are corrected for a coarse k-mesh by runs of r²SCAN."], "in_general": "The crystal is strained slightly along each independent direction, in the hybrid that relaxed it and its own magnetic order. Each cell's atoms are relaxed on a coarse k-mesh, and r²SCAN's change of stress on a fine one corrects for that, except in a magnetic or correlated insulator, or where a strain nearly closes r²SCAN's gap. The moduli are Hill's means at 0 K. The DFT code relaxes the crystal and each strained cell's atoms, and gives the stresses. Our own scripts combine them and fit the constants."}, "notes": ["The DFT code strained the relaxed crystal in HSEsol. Its stresses are corrected for a coarse k-mesh by runs of r²SCAN."], "values": {"bulk_modulus_in_GPa": 224, "shear_modulus_in_GPa": 104, "Young's_modulus_in_GPa": 269}, "structure": {"cell": {"a": 4.719, "c": 3.172}, "sites": [["Sn", "2a", 0, 0, 0], ["O", "4f", 0.3059, 0.3059, 0]], "relaxed_in": "HSEsol", "starting_structure": "a measured one from the Crystallography Open Database"}, "notes_on_the_results": {"notes": ["Elastic constants in GPa (atoms relaxed under strains of about 1%, x along a and y in the plane of a and b): C₁₁ = 273, C₁₂ = 189, C₁₃ = 166, C₃₃ = 473, C₄₄ = 105, C₆₆ = 216.", "A polycrystal, by Hill's mean: bulk modulus 224 GPa, shear modulus 104 GPa, Young's modulus 269 GPa, Poisson's ratio 0.30.", "Held at the hybrid's lattice and not its own, and with its atoms relaxed, r²SCAN gives a bulk modulus of 235 GPa and a shear modulus of 98.9 GPa."]}, "run_times": {"this_calculation": ["r²SCAN relaxation in a fixed cell for the elastic constants, 5 runs (6 atoms, 250 k-points): from 6 s (3 steps) to 34 s (4 steps) on 4 vCPUs (AMD EPYC), summing to 83 s.", "HSEsol relaxation in a fixed cell for the elastic constants, 4 runs (6 atoms, 64 k-points): from 46 s (3 steps) to 82 s (5 steps) on 16 vCPUs (AMD EPYC), summing to 4.2 min.", "r²SCAN single point for the elastic constants, 8 runs (6 atoms): from 2 s (64 k-points) to 7 s (250 k-points) on 4 vCPUs, summing to 28 s.", "Together these used 75 vCPU-minutes."]}}